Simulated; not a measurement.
{"formula": "CuMg30ZnO32", "space_group": "P4/mmm", "property": "magnetic ground state among collinear orders", "method": {"name": "r²SCAN", "program": "dft", "known_error": "On insulators without a U in our tests, it told rightly whether a magnet has a net moment or is an antiferromagnet in 124 of 135, missed measured ordered moments by 0.4 μB on average, and gave an order to 9 of 22 that really have none. Its competing phases and elements may have used any of our builds. Put on one zero, their energies agreed within 0.13 meV per atom in nine of ten, but about one magnetic run in fifty ended in another state."}, "notes": ["The moments are spins alone, and a site's is that within a sphere whose radius is about 0.4 of its atom's shortest bond.", "A label such as O1 counts that element's sites, in the structure's order."], "caution": "Some of these results are doubtful; see the notes after them.", "values": {"magnetic_order": "antiferromagnetic", "kind_of_order_is_decided_in_this_method": true, "net_moment_μB_per_formula_unit": 0.0, "site_moments_μB": {"Cu": [0.67, -0.67], "O1": [0.08, -0.08]}, "list_of_orders": [{"order": "the ground state's order (spins opposed in all of the Cu–Cu pairs at 8.39 Å and none at 8.43 Å)", "energy_meV_per_magnetic_atom": -1.2}, {"order": "spins opposed in all of the Cu–Cu pairs at 8.39 Å and half at 8.43 Å", "energy_meV_per_magnetic_atom": -1.1}, {"order": "spins opposed in all of the Cu–Cu pairs at 8.39 Å and all at 8.43 Å", "energy_meV_per_magnetic_atom": -1.1}, {"order": "spins opposed in none of the Cu–Cu pairs at 8.39 Å and half at 8.43 Å", "energy_meV_per_magnetic_atom": 0.0}, {"order": "parallel spins", "energy_meV_per_magnetic_atom": 0}]}, "structure": {"cell": {"a": 8.428, "c": 8.388}, "sites": [["Cu", "1a", 0, 0, 0], ["Mg", "1c", 0.5, 0.5, 0], ["Mg", "1d", 0.5, 0.5, 0.5], ["Mg", "2e", 0, 0.5, 0.5], ["Mg", "2f", 0, 0.5, 0], ["Mg", "4j", 0.2494, 0.2494, 0], ["Mg", "4k", 0.2498, 0.2498, 0.5], ["Mg", "8s", 0.2505, 0, 0.2479], ["Mg", "8t", 0.25, 0.5, 0.2498], ["Zn", "1b", 0, 0, 0.5], ["O", "2g", 0, 0, 0.2394], ["O", "2h", 0.5, 0.5, 0.2505], ["O", "4i", 0, 0.5, 0.2515], ["O", "4l", 0.2575, 0, 0], ["O", "4m", 0.2498, 0, 0.5], ["O", "4n", 0.2508, 0.5, 0], ["O", "4o", 0.2498, 0.5, 0.5], ["O", "8r", 0.2494, 0.2494, 0.2502]], "relaxed_in": "r²SCAN", "starting_structure": "a calculated one from the Materials Project"}, "ground_state": {"method": "r²SCAN", "program": "dft", "energy_above_hull_meV_per_atom": 11}, "notes_on_the_results": {"notes": ["By their coarse meshes of k-points, the list's energies can be several meV off.", "Spins are opposed in all of the Cu–Cu pairs at 8.39 Å and in none at 8.43 Å. The spins form alternating (001) layers, 8.4 Å apart. With its spins parallel, the net moment is 1.00 μB per formula unit, which counts the spin outside the spheres too. The spins lie 8.4 Å or more apart and hardly couple, so they would be paramagnetic at all but the lowest temperatures.", "This is the lowest state found from seven collinear starts. The list's distances and energies, per Cu, are from rougher runs with fewer k-points, on the structure relaxed from parallel spins. With the full k-points, and relaxed only where that promised a gain, this state lies 1.2 meV per Cu below parallel spins. Relaxing this order promised next to no gain, so its structure is the one to which the parallel start relaxed. The list leaves out further states, from 0.0 up.", "Without a U, the gap in r²SCAN of a compound with moments on an open d shell can be several times too narrow."]}}